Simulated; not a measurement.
{"formula": "HfSnCl6", "space_group": "P-31c", "property": "Bader charges", "method": {"name": "r²SCAN+rVV10, with Bader's analysis of the density", "program": "our DFT code", "known_error": "In our tests on over 100 crystals, our DFT code's and VASP's mean charges of an element differed by 0.01 e in the median, and by about 0.3 e at most, in perchlorates, where our DFT code's match a calculation with all the electrons."}, "notes": ["A Bader charge is not an oxidation state: in a salt it's usually smaller, and in an alloy it also counts how the atoms share the space.", "Our own script averages the atoms' charges, and gives any maximum of the density on a bond between two like atoms of a non-metal or metalloid to those atoms.", "The values leave out spin–orbit coupling.", "The remaining notes are on the crystal's structure and ground state.", "The gap of a halide in r²SCAN+rVV10 is typically 25 to 35% too narrow, by our tests."], "values": {"mean_charges_e": {"Hf": 2.48, "Sn": 1.38, "Cl": -0.64}, "mean_basin_volumes_Å3": {"Hf": 11.5, "Sn": 22.1, "Cl": 32.3}}, "structure": {"cell": {"a": 6.861, "c": 11.44}, "sites": [["Hf", "2c", "1/3", "2/3", 0.25], ["Sn", "2a", 0, 0, 0.25], ["Cl", "12i", 0.0416, 0.3728, 0.1261]], "relaxed_in": "r²SCAN+rVV10", "starting_structure": "a calculated one from the Open Quantum Materials Database"}, "ground_state": {"method": "r²SCAN+rVV10", "program": "our DFT code", "energy_above_hull_meV_per_atom": 7, "magnetic_order": "none"}, "notes_on_the_results": {"notes": ["The basins leave out 2% of the cell, where the density is under 0.001 electrons per bohr³."]}, "run_times": {"this_property": ["Our DFT code, r²SCAN+rVV10 single point with Bader charges (16 atoms, 144 k-points): 18 s on 16 vCPUs (Intel Xeon)."]}}